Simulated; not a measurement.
{"material": "amorphous TiO₂", "defect": "In in place of Ti", "method": "These results are calculated by density functional theory, in the hybrid HSE06 unless a key names another functional. The film is modelled by 6 periodic cells, with no surface, which were chosen from 8 for a low energy and a wide gap. First the learned potential PET-MAD-S 1.6 quenched them from the melt at about 50 K/ps, with springs to keep hot anions from pairing. r²SCAN then aged each by keeping whichever of over 100 local disturbances lowered it, and r²SCAN+rVV10 relaxed it to zero stress. Plain r²SCAN then relaxed its atoms once more. Each site is a random Ti atom of a cell. The film only relaxes about the defect, and isn't melted or annealed with it, so an impurity that was there during growth may be bonded otherwise. Our plane-wave PAW DFT code relaxed each charge at fixed volume and spin, first in r²SCAN (500 eV) from distorted starts and from the neighbouring charges' structures, and then in HSE06 (450 eV) from the best of those, at Γ. Spin–orbit coupling and zero-point motion are left out. Charged cells have Kumagai and Oba's correction, and vertical levels that of Gake et al., both in our own code, with the film's dielectric constants from perturbation theory in r²SCAN, at Γ in one to three of its cells.", "known_error": "In our tests, mostly on vacancies, H and main-group guests in oxides and nitrides, a site's thermodynamic level in HSE06 moved by 0.05 eV in VASP at the same structures (root mean square), by 0.2 in a cell four times as large, and by 0.2 with 60% more starts, which moved a mean of six sites by 0.1. Most hardly moved, and a few by 1 eV or more. Those starts moved HSE06's vertical levels by 0.4 eV, and formation energies in both HSE06 and r²SCAN by 0.2, apart from two sites in Si₃N₄. Where we compared them, HSE06's gaps of such cells lay from about 1.5 eV under measured ones (SiO₂ and AlN) to about 1 over (Nb₂O₅), so whether a level near an edge is in a real film's gap isn't settled.", "check_against_measurements": "In HSE06, eleven vertical levels in amorphous oxides were 0.9 eV from measured absorption, photoemission and detrapping energies (root mean square), which misses our bar of 0.6, though an absorption also has the attraction that these leave out. The error in a change was 1.2 eV, against 2.1 for predicting none. HSE06's thermodynamic levels in two silicate glasses failed against redox potentials in melts: under 80% of pairs were in order, and changes were worse than predicting none. A melt compensates each charge and these cells don't, and the errors follow the defect's charge, by about 1 eV for each unit.", "definitions": "A level is the Fermi level at which two relaxed charges are equal in energy, whatever barrier lies between them. A vertical level keeps the atoms of its first charge, and has no attraction between electron and hole. Each method's edges are its own highest filled and lowest empty levels of the same cell with nothing added. They can be tail states, and they and the film's own traps can lie on the miscoordinated atoms that a fast quench leaves. U is the level at which a charge gains an electron less that at which it loses one. It is given only at sites where every carrier is on or beside the defect, and the spin on the In changes in both steps with no bond between anions made or broken, so its mean needn't be the difference of the mean levels. A carrier counts as spread if under about half of it lies in a sphere of 15 atoms' volume. So small a cell can't hold a shallow, hydrogen-like state. A state with no unpaired electron is spin-restricted. Each method has its own state of each charge, which is the lowest that it found, except that one with a spread carrier has to be 0.7 eV lower to count, and one with a carrier trapped elsewhere 0.5 eV. Charges that weren't tried can be lower, as the film itself can trap further carriers. A bond is any contact within 0.45 Å of the covalent radii's sum that no third atom bridges at over 80°. Formation energies have the Fermi level at the method's own valence edge, and exchange atoms with tetragonal In and ω-Ti. They leave out what the glass itself gained, where undoing the defect shows a gain. If the In held all the change, its formal valence would be the charge plus 4. An atom's spin or share is that in its Voronoi cell.", "charges_tried": ["0", "−1", "−2", "−3"], "site": "1 of 6", "place_angstrom": [8.93, 7.76, 8.34], "bonds_of_the_Ti_that_was_there_in_r2scan": "O at 1.79, O at 1.83, O at 1.89, O at 1.92, O at 2.03 Å", "the_host_cells_atoms_by_number_of_bonds_in_r2scan": {"O": {"2": 14, "3": 55, "4": 3}, "Ti": {"4": 1, "5": 11, "6": 22, "7": 2}}, "structure_before_relaxing_made_from_the_r2scan_host": {"lattice_angstrom": [[10.664, 0.099, 0.021], [0.099, 10.546, 0.112], [0.021, 0.118, 11.075]], "positions_angstrom": {"O1": [8.8, 3.4, 10.56], "O2": [9.72, 7.33, 10.16], "O3": [4.75, 6.49, 8.78], "O4": [3.1, 1.81, 10.62], "O5": [5.94, 9.86, 2.09], "O6": [5.13, 2.06, 8.07], "O7": [6.82, 10.5, 8.27], "O8": [3.29, 4.92, 2.75], "O9": [7.16, 10.32, 5.16], "O10": [10.29, 5.09, 1.02], "O11": [1.79, 2.48, 8.04], "O12": [2.86, 7.14, 7.31], "O13": [4.77, 0.85, 5.67], "O14": [10.26, 10.37, 5.11], "O15": [7.7, 7.9, 4.35], "O16": [4.46, 7.49, 2.28], "O17": [3.17, 9.18, 0.49], "O18": [6.52, 1.99, 11.0], "O19": [8.03, 10.03, 11.21], "O20": [10.56, 7.24, 7.83], "O21": [1.97, 7.42, 9.89], "O22": [2.68, 9.36, 2.98], "O23": [3.44, 0.05, 8.22], "O24": [3.84, 6.53, 4.94], "O25": [1.55, 10.35, 9.68], "O26": [4.18, 1.03, 3.21], "O27": [5.15, 9.0, 4.48], "O28": [8.65, 10.0, 3.05], "O29": [1.54, 6.83, 1.8], "O30": [9.84, 3.79, 7.91], "O31": [1.67, 1.27, 3.7], "O32": [7.6, 3.96, 4.65], "O33": [9.68, 2.14, 3.57], "O34": [9.09, 7.87, 1.73], "O35": [2.23, 4.7, 11.14], "O36": [9.08, 6.11, 3.54], "O37": [8.79, 5.57, 6.03], "O38": [9.51, 9.46, 8.94], "O39": [1.17, 9.17, 7.6], "O40": [0.3, 9.16, 2.86], "O41": [4.83, 3.27, 4.34], "O42": [8.1, 3.45, 1.87], "O43": [4.47, 4.78, 6.66], "O44": [0.3, 9.07, 0.34], "O45": [8.47, 1.62, 6.17], "O46": [6.2, 7.94, 11.08], "O47": [2.41, 3.32, 5.16], "O48": [3.74, 4.14, 9.2], "O49": [6.92, 1.63, 3.42], "O50": [5.19, 10.28, 10.47], "O51": [0.47, 2.68, 10.43], "O52": [5.61, 3.86, 1.54], "O53": [7.49, 5.64, 0.33], "O54": [6.21, 4.44, 9.73], "O55": [10.56, 7.53, 4.98], "O56": [2.18, 8.62, 5.2], "O57": [6.32, 6.72, 5.97], "O58": [9.71, 1.13, 1.04], "O59": [5.24, 8.75, 7.02], "O60": [1.5, 4.92, 8.7], "O61": [6.12, 5.5, 3.34], "O62": [4.41, 6.05, 11.19], "O63": [0.78, 4.79, 3.56], "O64": [0.85, 3.05, 1.94], "O65": [8.29, 8.88, 6.92], "O66": [8.31, 1.38, 9.09], "O67": [10.45, 3.67, 5.52], "O68": [1.2, 5.61, 6.14], "O69": [10.38, 1.09, 7.86], "O70": [7.39, 6.85, 8.74], "O71": [2.15, 0.57, 5.9], "O72": [7.06, 3.81, 7.34], "Ti73": [9.82, 2.92, 1.1], "Ti74": [3.1, 5.91, 9.79], "Ti75": [6.64, 3.42, 3.13], "Ti76": [5.33, 3.8, 8.12], "Ti77": [3.32, 10.65, 10.24], "Ti78": [4.73, 5.55, 1.94], "Ti79": [7.44, 5.97, 4.61], "Ti80": [0.98, 4.05, 7.27], "Ti81": [3.41, 1.68, 4.71], "Ti82": [3.72, 8.1, 3.95], "Ti83": [9.38, 8.11, 3.58], "Ti84": [5.81, 10.7, 3.7], "Ti85": [1.64, 8.59, 1.57], "Ti86": [0.62, 2.85, 3.87], "Ti87": [0.65, 8.61, 9.5], "Ti88": [4.6, 6.89, 6.95], "Ti89": [1.29, 10.05, 4.34], "Ti90": [9.83, 2.5, 9.2], "Ti91": [6.24, 6.41, 10.04], "Ti92": [1.54, 0.41, 7.6], "Ti93": [1.39, 4.95, 1.73], "Ti94": [1.28, 7.54, 6.52], "Ti95": [9.12, 6.42, 0.58], "Ti96": [3.77, 4.58, 4.9], "Ti97": [5.05, 0.29, 7.38], "Ti98": [10.35, 5.62, 4.93], "Ti99": [9.4, 9.91, 1.3], "Ti100": [5.06, 8.83, 0.93], "Ti101": [8.68, 0.77, 4.37], "Ti102": [2.23, 3.2, 9.84], "Ti103": [8.46, 3.6, 6.33], "Ti104": [6.75, 8.65, 5.86], "Ti105": [7.0, 3.58, 0.18], "Ti106": [6.84, 0.49, 10.09], "Ti107": [8.76, 10.77, 7.73], "In108": [8.93, 7.76, 8.34]}}, "gap_in_hse06_ev": 4.27, "gap_in_r2scan_ev": 3.01, "levels": [{"charges": "0/−1", "above_valence_edge_in_hse06_ev": 1.12, "below_conduction_edge_in_hse06_ev": 3.14, "above_valence_edge_in_r2scan_ev": 0.44, "notes_on_hse06": ["Here the spin changes on the atoms beside the In, and hardly on the In itself."]}, {"charges": "−1/−2", "above_valence_edge_in_hse06_ev": 3.58, "below_conduction_edge_in_hse06_ev": 0.69, "above_valence_edge_in_r2scan_ev": 3.03, "notes_on_hse06": ["Here a carrier lies mainly on the film's atoms beyond the defect's first neighbours at charge −2, in a trap that the film has anyway or that the defect made."]}, {"charges": "−2/−3", "above_valence_edge_in_hse06_ev": 3.83, "below_conduction_edge_in_hse06_ev": 0.43, "above_valence_edge_in_r2scan_ev": 3.12, "notes_on_hse06": ["Here a carrier lies mainly on the film's atoms beyond the defect's first neighbours at charge −2 and −3, in a trap that the film has anyway or that the defect made."]}], "vertical_levels": [{"from_charge": "0", "to_charge": "−1", "above_valence_edge_in_hse06_ev": 2.54, "below_conduction_edge_in_hse06_ev": 1.73}], "states_in_hse06": [{"charge": "0", "unpaired_electrons": 1, "carriers": "on or beside the defect", "lowest_of_the_charges_tried_at_fermi_levels": "below 1.12 eV", "formation_energy_in_r2scan_ev": 6.4, "bonds_of_the_added_In": "O at 2.07, O at 2.14, O at 2.15, O at 2.17, O at 2.21 Å", "atoms_with_most_spin": [{"atom": "O20", "spin": 0.73, "from_the_added_atom_angstrom": 2.2, "bonds": "Ti at 1.99, Ti at 2.11, In at 2.15 Å"}, {"atom": "O39", "spin": 0.23, "from_the_added_atom_angstrom": 3.7, "bonds": "Ti at 1.93, Ti at 1.95, Ti at 2.08 Å"}], "other_minima": [{"uncorrected_energy_over_this_in_hse06_ev": -0.13, "unpaired_electrons": 1, "carriers": "some trapped elsewhere in the film"}, {"uncorrected_energy_over_this_in_hse06_ev": 0.63, "unpaired_electrons": 1}], "unpaired_electrons_tried_in_either_method": [1], "starts": {"HSE06": 4, "r²SCAN": 11}, "largest_force_ev_per_angstrom": 0.023, "relaxed_positions_of_atoms_that_moved_over_0.15_angstrom": {"O2": [9.53, 7.03, 9.95], "O3": [4.45, 6.71, 9.11], "O5": [5.81, 9.99, 2.11], "O8": [3.17, 4.73, 2.4], "O11": [1.69, 2.36, 8.14], "O12": [3.21, 7.23, 7.04], "O20": [10.85, 7.37, 7.84], "O21": [1.84, 7.3, 9.93], "O24": [3.64, 6.35, 4.5], "O26": [4.08, 1.17, 3.38], "O31": [1.63, 1.44, 3.85], "O37": [8.84, 5.77, 6.21], "O41": [4.52, 3.45, 4.59], "O43": [4.66, 4.98, 6.92], "O47": [2.38, 3.37, 5.77], "O59": [5.38, 8.87, 7.09], "O60": [1.58, 4.88, 8.57], "O62": [4.43, 5.91, 11.31], "O66": [8.41, 1.29, 9.19], "O70": [6.75, 6.84, 8.54], "Ti73": [9.88, 2.92, 0.94], "Ti74": [2.91, 5.83, 9.85], "Ti75": [6.85, 3.5, 3.07], "Ti80": [1.04, 3.94, 7.16], "Ti81": [3.41, 1.83, 4.91], "Ti84": [5.71, 10.82, 3.71], "Ti86": [0.47, 2.86, 3.82], "Ti88": [5.05, 7.07, 7.38], "Ti91": [6.03, 6.42, 10.22], "Ti94": [1.6, 7.52, 6.44], "Ti96": [3.65, 4.74, 5.4], "Ti104": [6.77, 8.74, 5.72], "Ti107": [8.79, 10.55, 7.88], "In108": [8.71, 7.13, 7.94]}}, {"charge": "−1", "unpaired_electrons": 0, "lowest_of_the_charges_tried_at_fermi_levels": "above 1.12 eV and below 3.58 eV", "formation_energy_in_r2scan_ev": 6.84, "correction_included_in_hse06_ev": -0.07, "bonds_of_the_added_In": "O at 2.05, O at 2.06, O at 2.17, O at 2.22, O at 2.24 Å", "unpaired_electrons_tried_in_either_method": [0], "starts": {"HSE06": 2, "r²SCAN": 11}, "largest_force_ev_per_angstrom": 0.02, "relaxed_positions_of_atoms_that_moved_over_0.15_angstrom": {"O2": [9.59, 7.13, 10.01], "O3": [4.47, 6.71, 9.09], "O5": [5.8, 9.99, 2.13], "O8": [3.17, 4.74, 2.37], "O11": [1.68, 2.37, 8.17], "O12": [3.18, 7.22, 7.0], "O20": [10.8, 7.27, 7.84], "O21": [1.87, 7.29, 9.92], "O24": [3.65, 6.34, 4.47], "O26": [4.07, 1.18, 3.37], "O31": [1.62, 1.44, 3.84], "O37": [8.81, 5.72, 6.18], "O41": [4.44, 3.48, 4.59], "O43": [4.62, 4.98, 6.91], "O47": [2.34, 3.33, 5.79], "O49": [6.8, 1.74, 3.42], "O59": [5.36, 8.89, 7.09], "O60": [1.62, 4.87, 8.57], "O62": [4.43, 5.92, 11.3], "O66": [8.41, 1.3, 9.17], "O70": [6.82, 6.85, 8.56], "Ti73": [9.88, 2.91, 0.92], "Ti74": [2.93, 5.84, 9.86], "Ti75": [6.85, 3.51, 3.05], "Ti80": [1.05, 3.94, 7.18], "Ti81": [3.39, 1.84, 4.9], "Ti84": [5.69, 10.83, 3.73], "Ti86": [0.46, 2.85, 3.81], "Ti87": [0.53, 8.47, 9.32], "Ti88": [4.93, 7.07, 7.34], "Ti91": [6.07, 6.44, 10.18], "Ti94": [1.43, 7.51, 6.48], "Ti96": [3.55, 4.77, 5.41], "Ti107": [8.79, 10.57, 7.85], "In108": [8.76, 7.1, 7.93]}}, {"charge": "−2", "unpaired_electrons": 1, "carriers": "some trapped elsewhere in the film", "lowest_of_the_charges_tried_at_fermi_levels": "above 3.58 eV and below 3.83 eV", "formation_energy_in_r2scan_ev": 9.88, "correction_included_in_hse06_ev": -0.08, "bonds_of_the_added_In": "O at 2.05, O at 2.07, O at 2.16, O at 2.22, O at 2.22 Å", "atoms_with_most_spin": [{"atom": "Ti89", "spin": 0.86, "from_the_added_atom_angstrom": 5.8, "bonds": "O at 1.96, O at 1.99, O at 2.06, O at 2.10, O at 2.12, O at 2.20 Å"}], "other_minima": [{"uncorrected_energy_over_this_in_hse06_ev": 0.06, "unpaired_electrons": 1}, {"uncorrected_energy_over_this_in_hse06_ev": 0.25, "unpaired_electrons": 1}], "unpaired_electrons_tried_in_either_method": [1], "starts": {"HSE06": 4, "r²SCAN": 13}, "largest_force_ev_per_angstrom": 0.021, "relaxed_positions_of_atoms_that_moved_over_0.15_angstrom": {"O2": [9.57, 7.14, 9.99], "O3": [4.47, 6.73, 9.12], "O5": [5.77, 10.01, 2.13], "O6": [5.22, 2.05, 8.2], "O8": [3.15, 4.71, 2.35], "O11": [1.63, 2.38, 8.21], "O12": [3.21, 7.15, 7.01], "O13": [4.78, 0.98, 5.78], "O20": [10.8, 7.29, 7.83], "O21": [1.87, 7.29, 9.92], "O24": [3.68, 6.29, 4.44], "O26": [4.01, 1.15, 3.41], "O31": [1.61, 1.59, 3.94], "O33": [9.53, 2.12, 3.6], "O37": [8.81, 5.75, 6.18], "O39": [1.34, 9.11, 7.57], "O41": [4.42, 3.49, 4.6], "O43": [4.69, 4.98, 6.93], "O47": [2.4, 3.36, 5.93], "O49": [6.71, 1.77, 3.41], "O59": [5.35, 8.89, 7.1], "O60": [1.63, 4.89, 8.57], "O62": [4.44, 5.92, 11.32], "O66": [8.43, 1.3, 9.16], "O70": [6.8, 6.84, 8.56], "Ti73": [9.87, 2.91, 0.91], "Ti74": [2.92, 5.85, 9.85], "Ti75": [6.85, 3.52, 3.05], "Ti76": [5.42, 3.79, 8.24], "Ti81": [3.36, 1.87, 4.94], "Ti84": [5.65, 10.83, 3.74], "Ti86": [0.4, 2.88, 3.8], "Ti87": [0.53, 8.47, 9.31], "Ti88": [4.98, 7.07, 7.37], "Ti90": [9.92, 2.39, 9.1], "Ti91": [6.06, 6.45, 10.21], "Ti94": [1.49, 7.52, 6.49], "Ti96": [3.59, 4.79, 5.46], "Ti104": [6.74, 8.74, 5.73], "Ti107": [8.79, 10.58, 7.83], "In108": [8.76, 7.12, 7.93]}}, {"charge": "−3", "unpaired_electrons": 2, "carriers": "some trapped elsewhere in the film", "lowest_of_the_charges_tried_at_fermi_levels": "above 3.83 eV", "formation_energy_in_r2scan_ev": 12.99, "correction_included_in_hse06_ev": 0.03, "bonds_of_the_added_In": "O at 2.03, O at 2.05, O at 2.16, O at 2.24, O at 2.25, O at 2.50 Å", "atoms_with_most_spin": [{"atom": "Ti89", "spin": 0.87, "from_the_added_atom_angstrom": 5.7, "bonds": "O at 1.96, O at 1.98, O at 2.07, O at 2.11, O at 2.13, O at 2.19 Å"}, {"atom": "Ti74", "spin": 0.8, "from_the_added_atom_angstrom": 5.4, "bonds": "O at 1.89, O at 1.99, O at 1.99, O at 2.06, O at 2.12, O at 2.18 Å"}], "other_minima": [{"uncorrected_energy_over_this_in_hse06_ev": 0.06, "unpaired_electrons": 2}], "unpaired_electrons_tried_in_either_method": [0, 2], "starts": {"HSE06": 3, "r²SCAN": 21}, "largest_force_ev_per_angstrom": 0.025, "relaxed_positions_of_atoms_that_moved_over_0.15_angstrom": {"O2": [9.62, 7.13, 10.01], "O3": [4.54, 6.81, 9.12], "O5": [5.76, 10.02, 2.12], "O6": [5.25, 2.04, 8.18], "O8": [3.18, 4.75, 2.35], "O9": [7.07, 10.42, 5.05], "O11": [1.54, 2.34, 8.22], "O12": [3.22, 7.16, 7.02], "O13": [4.78, 1.0, 5.77], "O20": [10.82, 7.25, 7.81], "O24": [3.68, 6.31, 4.45], "O26": [4.0, 1.17, 3.4], "O31": [1.6, 1.6, 3.95], "O33": [9.51, 2.12, 3.6], "O35": [2.08, 4.54, 11.12], "O37": [8.83, 5.76, 6.16], "O39": [1.34, 9.1, 7.57], "O41": [4.35, 3.53, 4.61], "O43": [4.68, 5.0, 6.94], "O47": [2.4, 3.33, 5.99], "O48": [3.8, 4.01, 9.26], "O49": [6.7, 1.79, 3.4], "O59": [5.36, 8.9, 7.07], "O60": [1.6, 4.84, 8.59], "O62": [4.51, 5.91, 11.31], "O65": [8.2, 8.89, 6.77], "O66": [8.45, 1.28, 9.16], "O68": [1.39, 5.59, 6.05], "O69": [10.36, 0.95, 7.71], "O70": [6.87, 6.87, 8.55], "Ti73": [9.89, 2.91, 0.88], "Ti74": [2.98, 5.85, 9.92], "Ti75": [6.88, 3.53, 3.03], "Ti81": [3.35, 1.89, 4.94], "Ti84": [5.64, 10.85, 3.73], "Ti86": [0.39, 2.89, 3.79], "Ti87": [0.57, 8.44, 9.34], "Ti88": [4.98, 7.08, 7.37], "Ti90": [9.96, 2.34, 9.07], "Ti91": [6.11, 6.48, 10.18], "Ti94": [1.5, 7.51, 6.49], "Ti96": [3.52, 4.83, 5.5], "Ti104": [6.73, 8.73, 5.7], "Ti107": [8.78, 10.54, 7.82], "In108": [8.79, 7.16, 7.91]}}]}